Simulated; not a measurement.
{"formula": "Sc3Ag4Ge2", "space_group": "P-62m", "property": "Bader charges", "method": {"name": "r²SCAN, with Bader's analysis of the density", "program": "our DFT code", "known_error": "In our tests on over 100 crystals, our DFT code's and VASP's mean charges of an element differed by 0.01 e in the median, and by about 0.3 e at most, in perchlorates, where our DFT code's match a calculation with all the electrons."}, "notes": ["A Bader charge is not an oxidation state: in a salt it's usually smaller, and in an alloy it also counts how the atoms share the space.", "Our own script averages the atoms' charges, and gives any maximum of the density on a bond between two like atoms of a non-metal or metalloid to those atoms.", "Electrons between the atoms, as in an electride, count as an atom's unless the density has a maximum there."], "values": {"mean_charges_e": {"Sc": 1.59, "Ag": -0.58, "Ge": -1.24}, "mean_basin_volumes_Å3": {"Sc": 12.0, "Ag": 21.0, "Ge": 24.4}}, "structure": {"cell": {"a": 6.985, "c": 3.993}, "sites": [["Sc", "3f", 0.4182, 0, 0], ["Ag", "1a", 0, 0, 0], ["Ag", "3g", 0.7392, 0, 0.5], ["Ge", "2d", "1/3", "2/3", 0.5]], "relaxed_in": "r²SCAN", "starting_structure": "a calculated one from the Open Quantum Materials Database"}, "ground_state": {"method": "r²SCAN", "program": "our DFT code", "energy_above_hull_meV_per_atom": 38, "magnetic_order": "none"}, "run_times": {"this_property": ["Our DFT code, r²SCAN single point with Bader charges (9 atoms, 637 k-points): 29 s on 4 vCPUs (AMD EPYC)."]}}